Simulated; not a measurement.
{"formula": "Tl(H2)(SH)", "space_group": "Pmc2_1", "property": "phonon spectrum", "method": {"name": "harmonic phonons by finite displacements in r²SCAN+rVV10", "program": "Our DFT code for the forces and phonopy 4.13 for the interpolation, with our own scripts for the force constants and sums", "known_error": "In our tests of r²SCAN, 11 of 136 crystals with a measured structure had an imaginary mode, and in 7 crystals whose lowest mode was at 20i to 73i cm⁻¹, VASP's lay within 9 cm⁻¹ of it."}, "notes": ["The LO–TO splitting is from Born charges and ε∞ found by perturbation theory in our DFT code with r²SCAN.", "The optical frequencies at Γ are without the shift of the longitudinal modes.", "The zone's boundary is listed only where a wave doubles the cell.", "A negative frequency is an imaginary one.", "Wavevectors q are in the reciprocal axes of the conventional cell.", "The vibrations are calculated without spin–orbit coupling, which can shift them with such heavy atoms.", "The remaining notes are on the crystal's structure and ground state.", "The gap in r²SCAN+rVV10 is typically 20 to 30% too narrow, by our tests.", "With spin–orbit coupling a gap in r²SCAN+rVV10 is usually too narrow, so it needn't be nearer the real one than the gap without."], "caution": "Some of these results are doubtful; see the notes after them.", "values": {"has_imaginary_modes": null, "highest_frequency_cm-1": 4317, "optical_frequencies_at_gamma_cm-1": [32, 50, 57, 75, 78, 94, 95, 111, 156, 167, 182, 193, 194, 197, 201, 257, 276, 287, 292, 293, 334, 383, 409, 2671, 2675, 4316, 4316], "highest_longitudinal_frequency_at_gamma_cm-1": 4317, "frequencies_at_zone_boundary_cm-1": {"q = (0, 1/2, 0)": [5, 17, 18, 32, 46, 55, 70, 82, 94, 111, 122, 143, 165, 189, 194, 196, 201, 207, 257, 278, 285, 290, 296, 333, 361, 422, 2671, 2674, 4316, 4316], "q = (1/2, 0, 0)": [7, 19, 21, 32, 34, 49, 66, 71, 125, 144, 153, 155, 156, 173, 183, 186, 200, 203, 259, 275, 293, 297, 325, 390, 394, 416, 2671, 2674, 4316, 4317], "q = (0, 1/2, 1/2)": [13, 13, 25, 25, 52, 52, 84, 84, 96, 96, 155, 155, 182, 182, 190, 190, 199, 199, 268, 268, 293, 293, 311, 311, 386, 386, 2673, 2673, 4316, 4316], "q = (0, 0, 1/2)": [17, 17, 24, 24, 51, 51, 86, 86, 89, 89, 157, 157, 186, 186, 189, 189, 200, 200, 270, 270, 294, 294, 312, 312, 395, 395, 2673, 2673, 4316, 4316], "q = (1/2, 1/2, 0)": [24, 30, 30, 30, 43, 46, 64, 76, 125, 142, 146, 151, 165, 166, 175, 184, 197, 215, 259, 276, 293, 296, 323, 369, 392, 420, 2671, 2674, 4316, 4316], "q = (1/2, 1/2, 1/2)": [24, 24, 42, 42, 49, 49, 81, 81, 144, 144, 148, 148, 159, 159, 181, 181, 205, 205, 264, 264, 295, 295, 361, 361, 388, 388, 2673, 2673, 4316, 4316], "q = (1/2, 0, 1/2)": [30, 30, 42, 42, 47, 47, 73, 73, 132, 132, 133, 133, 170, 170, 181, 181, 210, 210, 266, 266, 294, 294, 362, 362, 395, 395, 2673, 2673, 4316, 4316]}, "dispersion_cm-1": {"(ζ, 0, 0)": {"ζ = 0": [0, 0, 0, 32, 50, 57, 75, 94, 95, 111, 154, 156, 167, 182, 193, 194, 200, 201, 257, 276, 292, 293, 293, 334, 383, 409, 2671, 2675, 4316, 4316], "ζ = 1/4*": [10, 17, 36, 40, 43, 45, 67, 86, 114, 128, 152, 153, 157, 172, 190, 192, 196, 207, 258, 276, 292, 295, 310, 367, 387, 412, 2671, 2674, 4316, 4317], "ζ = 5/12*": [-5, 19, 28, 34, 35, 48, 69, 70, 124, 144, 149, 155, 156, 172, 184, 187, 199, 205, 259, 275, 293, 297, 323, 389, 391, 415, 2671, 2674, 4316, 4317], "ζ = 1/2": [7, 19, 21, 32, 34, 49, 66, 71, 125, 144, 153, 155, 156, 173, 183, 186, 200, 203, 259, 275, 293, 297, 325, 390, 394, 416, 2671, 2674, 4316, 4317]}, "(0, ζ, 0)": {"ζ = 0": [0, 0, 0, 32, 50, 57, 75, 78, 94, 95, 111, 158, 167, 182, 193, 197, 201, 207, 257, 276, 287, 292, 293, 334, 384, 409, 2671, 2675, 4316, 4317], "ζ = 1/24*": [-1, 1, 3, 32, 50, 57, 75, 78, 94, 95, 111, 158, 167, 182, 193, 197, 201, 207, 257, 276, 287, 292, 293, 334, 383, 409, 2671, 2675, 4316, 4317], "ζ = 1/4*": [3, 9, 13, 32, 48, 57, 75, 78, 94, 103, 117, 149, 168, 184, 195, 196, 201, 207, 257, 278, 286, 291, 295, 334, 371, 417, 2671, 2675, 4316, 4316], "ζ = 1/2": [5, 17, 18, 32, 46, 55, 70, 82, 94, 111, 122, 143, 165, 189, 194, 196, 201, 207, 257, 278, 285, 290, 296, 333, 361, 422, 2671, 2674, 4316, 4316]}, "(0, 0, ζ)": {"ζ = 0": [0, 0, 0, 32, 53, 57, 78, 78, 94, 95, 156, 158, 182, 182, 193, 194, 197, 201, 257, 277, 287, 292, 295, 334, 383, 409, 2671, 2675, 4316, 4316], "ζ = 1/4*": [5, 14, 20, 30, 50, 56, 81, 81, 91, 93, 156, 158, 183, 184, 191, 193, 198, 201, 261, 275, 293, 294, 295, 328, 386, 405, 2671, 2674, 4316, 4316], "ζ = 1/2": [17, 17, 24, 24, 51, 51, 86, 86, 89, 89, 157, 157, 186, 186, 189, 189, 200, 200, 270, 270, 294, 294, 312, 312, 395, 395, 2673, 2673, 4316, 4316]}}, "density_of_states": {"bin_width_cm-1": 250, "percent_of_modes": [60, 27, 0, 0, 0, 0, 0, 0, 0, 0, 7, 0, 0, 0, 0, 0, 0, 7], "percent_imaginary": 0.2}, "mean_frequency_cm-1": null, "zero_point_energy_meV_per_atom": null, "vibrational_entropy_J_per_K_mol_atoms": null, "isochoric_heat_capacity_J_per_K_mol_atoms": null}, "structure": {"cell": {"a": 4.031, "b": 6.631, "c": 7.175}, "sites": [["Tl", "2a", 0, 0.2176, 0], ["H", "2b", 0.5, 0.196, 0.4065], ["H", "2b", 0.5, 0.366, 0.6888], ["H", "2b", 0.5, 0.4763, 0.6669], ["S", "2b", 0.5, 0.0488, 0.2777]], "relaxed_in": "r²SCAN+rVV10", "starting_structure": "a calculated one from the Alexandria database"}, "ground_state": {"method": "r²SCAN+rVV10", "program": "our DFT code", "energy_above_hull_meV_per_atom": 39, "magnetic_order": "none"}, "notes_on_the_results": {"notes": ["The force constants are from frozen waves at 9 distinct wavevectors, on a superlattice that is at least 15 Å across. One more wave was calculated, where the interpolation was imaginary. 3 further waves were calculated apart, and the interpolation doesn't use them.", "It isn't settled whether any mode is imaginary. The lowest calculated mode is 2i cm⁻¹ at q = (1/3, 1/3, 0). That mode's stiffness is within the calculation's noise of zero. It has 76% of its kinetic energy on Tl and 21% on S. H moves furthest.", "The sums over the modes don't count as values, since they need every mode to be real, which is in doubt. With every imaginary mode, which is 0.2% of all, taken as a real one of the same size, the sums over the zone give a mean frequency of 619 cm⁻¹, a zero-point energy of 115.1 meV per atom, and at 298 K an entropy of 33.0 and a heat capacity of 19.9 J/(K·mol of atoms). The lowest gap in the spectrum runs from 57 to 63 cm⁻¹.", "The dispersion's lines are in the reciprocal axes of the conventional cell, and run from Γ up to the wave that doubles the primitive cell. A point with * is interpolated, which is least sure for the lowest branches, and can make a real mode imaginary. At ζ = 0 the longitudinal modes have their shift for that direction. A mode with * that lies below the lowest calculated one may be the interpolation's own error. Here the interpolation may well make the lowest modes too soft."]}, "run_times": {"this_property": ["Our DFT code, r²SCAN+rVV10 single point, 24 runs (10 atoms): from 20 s to 43 s (both of those: 96 k-points) on 4 vCPUs (Intel Xeon), summing to 12 min.", "Our DFT code, r²SCAN+rVV10 single point, 164 runs: from 5 s (20 atoms, 48 k-points) to 48 s (80 atoms, 12 k-points) on 16 vCPUs, summing to 39 min.", "Our DFT code, r²SCAN DFPT permittivity and Born charges with their ground state (10 atoms, 90 k-points, further k-points of its own for the field's response): 13 s on 16 vCPUs (Intel Xeon).", "phonopy, phonon spectrum and thermal properties from given force constants (10 atoms): 2 s on 4 vCPUs (Intel Xeon).", "phonopy, phonon density of states from given force constants (10 atoms): 1 s on 4 vCPUs (Intel Xeon).", "phonopy, phonon dispersion from given force constants (10 atoms): 1 s on 4 vCPUs (Intel Xeon).", "Together these used 11 vCPU-hours."]}}